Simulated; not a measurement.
{"formula": "Ce3HfO7", "space_group": "Cmcm", "property": "magnetic ground state among collinear orders", "method": {"name": "r²SCAN+U (U = 1 eV on Ce)", "program": "dft", "known_error": "On oxides and halides of Ce and uranium we have tested it on only two measured magnets, which are too few to give its error."}, "notes": ["The moments are spins alone, and a site's is that within a sphere whose radius is about 0.4 of its atom's shortest bond.", "A label such as Ce1 counts that element's sites, in the structure's order.", "The values with spin–orbit coupling rest on a further run, with no atom moved and the spins started along c. All the others leave it out. A small change in Ce's spin doesn't show that the coupling matters little.", "The polarisation is averaged over about 0.1 eV.", "The electrons with a U may settle in several states, and this is the lowest that a search found in this cell. The moment on Ce is the spin alone, without the orbital moment, which opposes the spin and is usually larger."], "caution": "Some of these results are doubtful; see the notes after them.", "values": {"magnetic_order": "ferromagnetic", "kind_of_order_is_decided_in_this_method": false, "net_moment_μB_per_formula_unit": 2.0, "magnetisation_T": 0.15, "site_moments_μB": {"Ce1": 0.85, "Ce2": 0.53}, "spin_polarisation_at_fermi_level_percent": 100, "whole_band_gap_of_the_insulating_spin_eV": 3.95, "with_spin_orbit": {"sizes_of_spin_moments_μB": {"Ce": {"from": 0.52, "to": 0.84}}, "net_spin_moment_μB_per_formula_unit": 1.97}, "without_it_on_the_same_k_points": {"sizes_of_spin_moments_μB": {"Ce": {"from": 0.53, "to": 0.85}}, "net_spin_moment_μB_per_formula_unit": 2.0}, "list_of_orders": [{"order": "parallel spins", "energy_meV_per_magnetic_atom": 0}, {"order": "spins opposed in none of the Ce2–Ce2 pairs at 3.60 Å, none of the Ce1–Ce2 pairs at 3.80 Å, all of the Ce2–Ce2 pairs at 3.87 Å and all at 5.43 Å", "energy_meV_per_magnetic_atom": 2.3}, {"order": "spins opposed in none of the Ce2–Ce2 pairs at 3.60 Å, half of the Ce1–Ce2 pairs at 3.80 Å, all of the Ce2–Ce2 pairs at 3.87 Å and none at 5.43 Å", "energy_meV_per_magnetic_atom": 2.6}, {"order": "spins opposed in all of the Ce2–Ce2 pairs at 3.60 Å, half of the Ce1–Ce2 pairs at 3.80 Å, none of the Ce2–Ce2 pairs at 3.87 Å and all at 5.43 Å", "energy_meV_per_magnetic_atom": 3.3}]}, "structure": {"cell": {"a": 7.692, "b": 10.851, "c": 7.702}, "sites": [["Ce", "4a", 0, 0, 0], ["Ce", "8g", 0.2342, 0.2648, 0.25], ["Hf", "4b", 0, 0.5, 0], ["O", "4c", 0, 0.1382, 0.25], ["O", "4c", 0, 0.427, 0.25], ["O", "4c", 0, 0.8689, 0.25], ["O", "16h", 0.2047, 0.3746, 0.5312]], "relaxed_in": "r²SCAN+U (U = 1 eV on Ce)", "starting_structure": "a calculated one from the Alexandria database"}, "ground_state": {"method": "r²SCAN+U", "program": "dft", "energy_above_hull_meV_per_atom": 7}, "notes_on_the_results": {"notes": ["By their coarse meshes of k-points, the list's energies can be several meV off.", "The magnetic order is undecided, since the lowest states are too close to rank with confidence. One of them has opposed spins and no net moment, and the values are for another.", "This is the lowest state found from 14 collinear starts. The list's distances and energies, per Ce, are from rougher runs with fewer k-points, on the structure relaxed from parallel spins. With the full k-points, and relaxed only where that promised a gain, the best other state of short period (spins opposed in none of the Ce2–Ce2 pairs at 3.60 Å, half of Ce1–Ce2 at 3.80 Å, all of Ce2–Ce2 at 3.87 Å and none at 5.43 Å) lies 2.6 meV per Ce higher. An order that turns over less often, as with two layers up and two down, or unevenly, as with one spin in four, lies closer to parallel spins, at +2.3 meV per Ce with the full k-points, but isn't counted as the best other state. The list leaves out further states, from +3.3 up.", "The ground state's Fermi level lies less than 0.1 eV below a gap of about 1.1 eV, with 2 holes between them for every 22 atoms. It is a half-metal, with its gap in the minority spin.", "The crystal comes out as a metal with its U, which suits insulators: a U favours moments, and an order of charges or orbitals that would open a gap can be missed."]}}